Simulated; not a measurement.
{"formula": "Cu2Ag7", "space_group": "I4/mmm", "property": "Bader charges", "method": {"name": "r²SCAN, with Bader's analysis of the density", "program": "our DFT code", "known_error": "In our tests on over 100 crystals, our DFT code's and VASP's mean charges of an element differed by 0.01 e in the median, and by about 0.3 e at most, in perchlorates, where our DFT code's match a calculation with all the electrons."}, "notes": ["Sites are numbered by element in the order of the structure's list, and are given only where an element's atoms differ by 0.05 e or more.", "A Bader charge is not an oxidation state: in a salt it's usually smaller, and in an alloy it also counts how the atoms share the space.", "Our own script averages the atoms' charges, and gives any maximum of the density on a bond between two like atoms of a non-metal or metalloid to those atoms.", "Electrons between the atoms, as in an electride, count as an atom's unless the density has a maximum there.", "The remaining notes are on the crystal's structure and ground state.", "Another structure of this formula, one from OQMD in space group I4/mmm too but with its atoms arranged differently, lies 21 meV per atom below the crystal."], "structure": {"cell": {"a": 2.888, "c": 34.489}, "sites": [["Cu", "4e", 0, 0, 0.1101], ["Ag", "2a", 0, 0, 0], ["Ag", "4e", 0, 0, 0.2202], ["Ag", "4e", 0, 0, 0.3397], ["Ag", "4e", 0, 0, 0.4401]], "relaxed_in": "r²SCAN", "starting_structure": "a calculated one from the Open Quantum Materials Database"}, "values": {"mean_charges_e": {"Cu": 0.12, "Ag": -0.03}, "charges_of_unlike_sites_e": {"Ag1": 0.0, "Ag2": 0.0, "Ag3": -0.06, "Ag4": -0.06}, "mean_basin_volumes_Å3": {"Cu": 12.5, "Ag": 17.0}}, "ground_state": {"method": "r²SCAN", "program": "our DFT code", "energy_above_hull_meV_per_atom": 57, "magnetic_order": "none"}, "run_times": {"this_property": ["Our DFT code, r²SCAN single point with Bader charges (9 atoms, 576 k-points): 24 s on 4 vCPUs (AMD EPYC)."]}}